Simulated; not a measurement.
{"formula": "NaIn2F7", "space_group": "Cmmm", "property": "effective masses", "method": {"name": "r²SCAN without spin–orbit coupling or phonons, as the bare bands' conductivity masses, averaged over each edge's carriers at 300 K", "program": "The DFT code and BoltzTraP2 26.3.1", "known_error": "We have no test on bands as narrow as its holes', whose masses depend strongly on the functional, and whose real carriers often hop as small polarons, while in our tests the electrons' masses of 12 semiconductors were 8% off HSE06's."}, "notes": ["A carrier's mass is the harmonic mean over directions.", "The distance to the next band is the least at one k-point, among the states within 0.1 eV of the edge.", "Values are capped at 50 mₑ. A heavier mass is only rough, and the interpolation's noise can make it far too light.", "Coordinates of k are in the reciprocal axes of the conventional cell.", "The remaining notes are on the crystal's structure and ground state.", "The gap of a halide in r²SCAN is typically 25 to 35% too narrow, by our tests."], "caution": "Some of these results are doubtful; see the notes after them.", "structure": {"cell": {"a": 6.686, "b": 10.628, "c": 4.113}, "sites": [["Na", "2a", 0, 0, 0], ["In", "4j", 0, 0.3044, 0.5], ["F", "2c", 0.5, 0, 0.5], ["F", "4i", 0, 0.2868, 0], ["F", "8q", 0.1886, 0.1394, 0.5]], "relaxed_in": "r²SCAN", "starting_structure": "a calculated one from the Alexandria database"}, "values": {"electron_mass_mₑ": 0.49, "electron_masses_by_direction_mₑ": {"along a": 0.46, "along c": 0.5, "along b": 0.51}, "electron_density_of_states_mass_mₑ": 0.48, "effective_density_of_conduction_states_at_300_K_per_cm3": 8.5e+18, "conduction_bottom_at": "Γ", "distance_to_the_next_conduction_band_eV": 3.21, "hole_mass_mₑ": 5.2, "hole_masses_by_direction_mₑ": {"along a": 1.9, "along b": 26, "along c": "over 50"}, "hole_density_of_states_mass_mₑ": 18, "effective_density_of_valence_states_at_300_K_per_cm3": 2e+21, "valence_top_at": "near k = (0, 0.67, 0.5)", "distance_to_the_next_valence_band_eV": 0.03}, "ground_state": {"method": "r²SCAN", "program": "dft", "energy_above_hull_meV_per_atom": 51, "magnetic_order": "none"}, "notes_on_the_results": {"notes": ["Holes, whose edge lies at a point near k = (0, 0.67, 0.5): 1.88 mₑ along a, 25.5 along b and 1300 along c, with a harmonic mean of 5.24. Their density-of-states mass, with all bands and valleys, is 18.4 mₑ. At the edge's own wavevector, the next band lies 0.26 eV lower. Among the states within 0.1 eV of the edge, that vertical distance falls to about 0.03 eV.", "HSE06 puts the valence top at zone-boundary point k = (0, 1, 0.5), so the holes' masses may differ from these."]}, "run_times": {"this_property": ["r²SCAN single point with band energies, 3 runs (10 atoms, 72 k-points): from 8 s (bands at 4 k-points) to 17 s (bands at 72 k-points) on 4 vCPUs (Intel Xeon), summing to 34 s.", "r²SCAN single point with band energies, 4 runs (10 atoms, 72 k-points): from 6 s (bands at 320 k-points) to 12 s (bands at 287 k-points) on 16 vCPUs (Intel Xeon), summing to 37 s.", "BoltzTraP2, band interpolation and Boltzmann transport (10 atoms, 4 bands, 575 irreducible k-points): 30 s on 4 vCPUs (AMD EPYC).", "Together these used 14 vCPU-minutes."]}}